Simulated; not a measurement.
{"formula": "CuCrO2", "space_group": "C2/m", "property": "refractive index and optical absorption", "method": {"name": "r²SCAN+U by independent particles, moved to HSE06's gap, without excitons, local fields, phonons or spin–orbit coupling", "program": "dft", "known_error": "We have no test on magnets, and in our tests on 54 other crystals with direct gaps over 1.2 eV, it missed the refractive index measured below the gap by 3% on average."}, "notes": ["In a magnet one shift for all transitions is crude, and those within an ion's own shell, which colour many such crystals, are missing.", "The onsets share the error of HSE06's gap. In our tests on 44 magnetic insulators of 3d metals, HSE06 missed the measured gap, mostly an edge of absorption, by 0.7 eV on average, and was usually too wide.", "The remaining notes are on the crystal's structure and ground state.", "In our tests on oxides, the gap in r²SCAN with a U missed measured ones by 0.5 eV on average, and was about as often too wide as too narrow.", "r²SCAN+U can choose the wrong magnetic order, or give one to a crystal that really has none."], "structure": {"cell": {"a": 5.118, "b": 2.989, "c": 5.939, "beta": 106.38}, "sites": [["Cu", "2a", 0, 0, 0], ["Cr", "2d", 0, 0.5, 0.5], ["O", "4i", 0.1065, 0, 0.3223]], "relaxed_in": "r²SCAN+U (U = 1 eV on Cr)", "starting_structure": "a calculated one from the Open Quantum Materials Database"}, "values": {"refractive_index_at_long_wavelengths": 2.4, "electronic_permittivity": 5.75, "refractive_index_at_589_nm": 2.53, "refractive_index_at_589_nm_by_polarisation": {"perpendicular to the ab plane": 2.36, "along b": 2.61, "along a": 2.62}, "birefringence_at_long_wavelengths": 0.201, "birefringence_at_589_nm": 0.259, "abbe_number": 14, "onset_of_direct_absorption_at_1_per_μm_eV": 3.69, "onset_above_band_gap_eV": 0.43, "onset_of_direct_absorption_at_10_per_μm_eV": 3.88, "direct_absorption_at_589_nm_per_μm": 0, "efficiency_of_an_ideal_solar_cell_0.5_μm_thick_by_direct_absorption_percent": 0.7}, "measured": ["The measured optical gap is 3.1 eV, a direct gap, at an unstated temperature, from a Tauc plot, on a film, taken here to be of the form with space group R-3m (Creissen et al., Chemical Science, 2017).", "A measured optical gap includes the effect of vibrations, which usually narrow it, by as much as 1 eV in the widest gaps. The exciton's binding lowers it too, and only some calculations include that. It can lie above a calculated one where the gap is indirect or forbidden, or where it is read from a Tauc plot, which depends on the kind of transition that is assumed."], "ground_state": {"method": "r²SCAN+U", "program": "dft", "energy_above_hull_meV_per_atom": 0, "magnetic_order": "antiferromagnetic"}, "notes_on_the_results": {"notes": ["Every transition is moved up by 1.24 eV, which makes the least direct gap 3.50 eV, as in HSE06. The band gap in HSE06 is 3.26 eV, and without phonons nothing is absorbed between the two.", "The transition across r²SCAN+U's least direct gap is forbidden or nearly so: its Kane energy 2|p|²/m is under 0.01 eV. No transition at that point up to 3.0 eV higher has a mean Kane energy of 1 eV.", "Some polarisation reaches 1 per μm at 3.65 eV, and at 3.81 eV all of them do, a spread of 0.16 eV. The first polarisation lies along b and the last nearly perpendicular to the ab plane, 90° apart.", "Up to 10 eV, the mean ε₂, smoothed by 0.1 eV, has peaks of 9.1 at 4.3 eV, 8.4 at 5.2 eV and 4.7 at 7.5 eV.", "The remaining notes are on the crystal's structure and ground state.", "The crystal's structure is within 0.1 Å of space group R-3m."]}, "run_times": {"this_property": ["HSE06 single point with band energies, 2 runs (8 atoms, 80 k-points, spin-polarised): 22 s (bands at 2 k-points) and 32 s (bands at 8 k-points) on 16 vCPUs (AMD EPYC).", "r²SCAN+U single point with independent-particle optics (8 atoms, 640 k-points, 320-point k-mesh for the optics, 77 bands, k·p interpolation between the k-points, spin-polarised): 33 s on 16 vCPUs (AMD EPYC).", "r²SCAN+U single point with independent-particle optics (8 atoms, 640 k-points, 1 k-point for the optics, 22 empty bands, spin-polarised): 16 s on 16 vCPUs (AMD EPYC).", "Together these used 27 vCPU-minutes."]}}